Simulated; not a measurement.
{"formula": "La3Mg2Ag3", "space_group": "P6_3/mcm", "property": "relaxed structure and formation energy", "method": {"name": "r²SCAN", "program": "dft", "known_error": "On alloys and other crystals with few anions or none in our tests, it missed measured formation enthalpies by 0.05 eV per atom and volumes by 1.5% on average. Its competing phases and elements may have used any of our builds. Put on one zero, their energies agreed within 0.13 meV per atom in nine of ten, but about one magnetic run in fifty ended in another state."}, "notes": ["A learned potential took the relaxation's first steps, and DFT finished it. No distortion of lower symmetry was looked for, except any that an order of spins or orbitals brings, so the crystal may be unstable against one.", "The hull is built from a list of measured and predicted phases of these elements, in the same method. Most of those were relaxed by a learned potential and then loosely by DFT, which in a few left the potential's cell as it was.", "In our tests the cohesive energies of 22 transition metals missed by 0.4 eV per atom on average, and a compound carries its elements' errors in proportion.", "The states at the Fermi level are averaged over about 0.1 eV.", "The formation energy is relative to double hcp La, hcp Mg and fcc Ag.", "Our list of phases has no other structure of this formula, so none was compared."], "values": {"formation_energy_eV_per_atom": -0.238, "energy_above_hull_meV_per_atom": 29, "cohesive_energy_eV_per_atom": 3.22, "band_gap_eV": 0.0, "states_at_fermi_level_per_eV_per_atom": 0.81, "unenhanced_sommerfeld_coefficient_mJ_per_K2_per_mol_of_atoms": 1.9, "density_g_per_cm3": 6.16, "volume_Å3_per_atom": 26.56, "magnetic_order": "none", "dimensions_of_bonding": 3, "is_polar": false, "nearest_neighbours_Å": {"La–Ag": 3.01, "Mg–Mg": 3.03}, "neighbours": {"La": "5 Ag (1 at 3.01, 2 at 3.18 and 2 at 3.28 Å), 4 Mg at 3.69 Å and 4 La at 3.85 Å", "Mg": "2 Mg at 3.03 Å, 6 Ag at 3.13 Å and 6 La at 3.69 Å", "Ag": "5 La (1 at 3.01, 2 at 3.18 and 2 at 3.28 Å), 4 Mg at 3.13 Å and 2 Ag at 3.51 Å"}, "lowest_mixture_of_other_formulas": [{"formula": "LaMgAg", "space_group": "P-62m", "share_of_atoms": 0.75, "formation_energy_eV_per_atom": -0.268, "structure_is_from": "the Materials Project"}, {"formula": "LaAg", "space_group": "Pnma", "share_of_atoms": 0.25, "formation_energy_eV_per_atom": -0.268, "structure_is_by_analogy": true}], "energy_above_that_mixture_meV_per_atom": 29}, "structure": {"cell": {"a": 8.996, "c": 6.064}, "sites": [["La", "6g", 0.2629, 0, 0.25], ["Mg", "4d", "1/3", "2/3", 0], ["Ag", "6g", 0.5979, 0, 0.25]], "relaxed_in": "r²SCAN", "before_relaxation": {"source": "a calculated one from the Alexandria database", "space_group": "P6_3/mcm", "cell": {"a": 9.008, "c": 6.067}, "sites": [["La", "6g", 0.2587, 0, 0.25], ["Mg", "4d", "1/3", "2/3", 0], ["Ag", "6g", 0.5966, 0, 0.25]]}}, "notes_on_the_results": {"notes": ["No lower state came from starting with parallel or opposed spins. The first, coarse run had moments, which died in the relaxation."]}, "run_times": {"relaxation_and_ground_state": ["The learned potential PET-MAD, first guess at the structure, which DFT may not use (16 atoms): 19 s on 4 vCPUs (AMD EPYC).", "r²SCAN single point, 7 runs (16 atoms): from 21 s to 74 s (both of those: 96 k-points, spin-polarised, light settings) on 4 vCPUs, summing to 5.7 min.", "r²SCAN single point, 4 runs (spin-polarised, light settings): from 14 s (16 atoms, 96 k-points) to 1.7 min (32 atoms, 48 k-points) on 16 vCPUs, summing to 3.0 min.", "r²SCAN relaxation, 2 runs (16 atoms, 112 k-points, spin-polarised, 5 steps): 35 to 49 s each on 16 vCPUs (Intel Xeon).", "r²SCAN single point with band energies (16 atoms, 175 k-points, bands at 78 k-points): 54 s on 16 vCPUs (Intel Xeon).", "Together these used 1.8 vCPU-hours."]}}